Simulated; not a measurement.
{"formula": "Ba3CeNi2O8", "space_group": "P-3m1", "property": "effective masses", "method": {"name": "r²SCAN+U without spin–orbit coupling or phonons, as the bare bands' conductivity masses, averaged over each edge's carriers at 300 K", "program": "The DFT code and BoltzTraP2 26.3.1"}, "notes": ["A carrier's mass is the harmonic mean over directions.", "The distance to the next band is the least at one k-point, among the states within 0.1 eV of the edge.", "The moments are held in their order, which a real crystal may have lost at 300 K. Another order, even of nearly the same energy, can halve or double a heavy mass.", "These masses can depend strongly on the U, and with the same U two codes differed by a quarter in one of our tests. Real carriers in such a crystal may hop as small polarons, which are left out.", "The remaining notes are on the crystal's structure and ground state.", "In our tests on oxides, the gap in r²SCAN with a U missed measured ones by 0.5 eV on average, and was about as often too wide as too narrow.", "r²SCAN+U can choose the wrong magnetic order, or give one to a crystal that really has none."], "caution": "Some of these results are doubtful; see the notes after them.", "structure": {"cell": {"a": 5.954, "c": 7.544}, "sites": [["Ba", "1a", 0, 0, 0], ["Ba", "2d", "1/3", "2/3", 0.3409], ["Ce", "1b", 0, 0, 0.5], ["Ni", "2d", "1/3", "2/3", 0.7901], ["O", "2d", "1/3", "2/3", 0.0208], ["O", "6i", 0.1703, 0.8297, 0.6798]], "relaxed_in": "r²SCAN+U (U = 1 eV on Ce and 2.4 eV on Ni)", "starting_structure": "a calculated one from the Alexandria database"}, "values": {"electron_mass_mₑ": 4.6, "electron_masses_by_direction_mₑ": {"in the ab plane": 3.5, "along c": 13}, "electron_density_of_states_mass_mₑ": 4.0, "effective_density_of_conduction_states_at_300_K_per_cm3": 2e+20, "conduction_bottom_at": "Γ", "distance_to_the_next_conduction_band_of_its_spin_eV": 0.47, "hole_mass_mₑ": 6.5, "hole_masses_by_direction_mₑ": {"in the ab plane": 6.7, "along c": 6.2}, "hole_density_of_states_mass_mₑ": 6.6, "effective_density_of_valence_states_at_300_K_per_cm3": 4.2e+20, "valence_top_at": "H", "distance_to_the_next_valence_band_of_its_spin_eV": 0.08}, "ground_state": {"method": "r²SCAN+U", "program": "dft", "energy_above_hull_meV_per_atom": 113, "magnetic_order": "antiferromagnetic"}, "notes_on_the_results": {"notes": ["The gap of these bands, 1.66 eV, is well under HSE06's, 2.95, but HSE06 can overstate the gaps of such compounds, so either may be the nearer.", "The conduction band may be cerium's 4f, which r²SCAN misplaces."], "on_the_method": {"known_error": "We have no test on magnets or on bands as narrow as its electrons' and holes', whose masses depend strongly on the functional and the U, and whose real carriers often hop as small polarons."}}, "run_times": {"this_property": ["r²SCAN+U single point with band energies, 4 runs (14 atoms, 240 k-points, spin-polarised): from 39 s (bands at 38 k-points) to 2.9 min (bands at 320 k-points) on 16 vCPUs (Intel Xeon), summing to 8.4 min.", "BoltzTraP2, band interpolation and Boltzmann transport (14 atoms, 12 bands, 204 irreducible k-points): 8 s on 4 vCPUs (AMD EPYC).", "Together these used 2.3 vCPU-hours."]}}